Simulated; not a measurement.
{"formula": "InAlP2", "space_group": "P-4m2", "property": "Pockels effect", "method": {"name": "r²SCAN perturbation theory for χ⁽²⁾, the Raman tensors, the Born charges and the vibrations at Γ, in a clamped cell at 0 K and at low optical frequency", "program": "The DFT code, with our own scripts for combining those by Veithen, Gonze and Ghosez's formula", "known_error": "In our tests on ten bulk crystals with gaps over 1.5 eV in r²SCAN, a main entry was typically 16% from the measured one and 0.6 to 1.3 times it, but three or four times off against films of AlN and GaN, and other entries were rougher."}, "notes": ["r is in Voigt's notation, with x, y and z along a, b and c. Symmetry gives the entries that aren't listed, and all change sign in the inverted crystal.", "Each largest value is over all polarisations of the light and directions of the field. The field's sense, which isn't given, is the one that makes r positive, and its parts' signs follow that.", "A field E changes the refractive index n by −n³rE/2.", "The remaining notes are on the crystal's structure and ground state.", "The gap in r²SCAN is typically 20 to 30% too narrow, by our tests."], "caution": "The crystal's structure or ground state is in some doubt; see the notes after the results.", "structure": {"cell": {"a": 4.017, "c": 5.693}, "sites": [["In", "1a", 0, 0, 0], ["Al", "1c", 0.5, 0.5, 0.5], ["P", "2g", 0, 0.5, 0.2725]], "relaxed_in": "r²SCAN", "starting_structure": "a calculated one, made by putting other elements into a structure from the Materials Project or the Crystallography Open Database and relaxing it with the learned potential PET-OMat"}, "values": {"largest_r_pm_per_V": 1.71, "largest_n3r_pm_per_V": 41.3, "largest_n3r_over_the_permittivity_along_the_field_pm_per_V": 3.78, "of_the_largest_r": {"light_polarised": "at θ = 52° from z and φ = 0° from x", "field": "at θ = 60° from z and φ = 0° from x", "electrons_part_pm_per_V": 2.1, "ions_part_pm_per_V": -0.39, "clamped_permittivity_along_the_field": 10.9, "vibrations_that_give_most": [{"frequency_cm-1": 317, "part_pm_per_V": -0.43, "kinetic_energy": "85% on P and 15% on In"}, {"frequency_cm-1": 107, "part_pm_per_V": 0.25, "kinetic_energy": "36% on P, 35% on Al and 29% on In"}]}, "r_pm_per_V": {"r51": 1.53, "r13": 1.36}, "electrons_parts_pm_per_V": {"r51": 1.82, "r13": 1.85}, "ions_parts_pm_per_V": {"r51": -0.29, "r13": -0.48}, "refractive_indices_for_light_polarised": {"across c": 2.882, "along c": 2.902}}, "measured": ["Measured on AlInP2 (alloy, F-43m): refractive index 2.9251 (film, at 1735.21 nm, spectroscopic ellipsometry at 1.735 µm)."], "ground_state": {"method": "r²SCAN", "program": "dft", "energy_above_hull_meV_per_atom": 14, "magnetic_order": "none"}, "notes_on_the_results": {"notes": ["The electrons' response keeps r²SCAN's own gap, which is about 1.9 eV on its k-mesh, though a mesh can miss the band edges. The cell is clamped, as above its acoustic resonances, so the part that a piezoelectric strain adds is left out.", "The product n³r is largest for about the same light and field as r.", "The ratio of n³r to the clamped permittivity along the field is largest for about the same light and field as r.", "The remaining notes are on the crystal's structure and ground state.", "Another structure of this formula, one from Alexandria in space group I-42d, lies 14 meV per atom below the crystal."]}, "run_times": {"this_property": ["r²SCAN DFPT Raman tensors and χ⁽²⁾ with their ground state (4 atoms, 144 k-points, 1,296-point k-mesh for the density and further k-points of its own for the field's response): 36 s on 16 vCPUs (AMD EPYC).", "r²SCAN DFPT Γ-point phonons, permittivity and Born charges with their ground state (4 atoms, 150 k-points, 700-point k-mesh for the density and further k-points of its own for the field's response): 51 s on 4 vCPUs (Intel Xeon).", "Together these used 13 vCPU-minutes."]}}